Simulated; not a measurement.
{"formula": "Sr2TeF2", "space_group": "I4/mmm", "property": "point defect", "of": {"defect": "La on Sr's site"}, "method": {"name": "HSE06 supercell at one k-point, with the atoms held where r²SCAN left them after a search in PBEsol, and corrected for its size", "program": "VASP 6.6.1, with our DFT code for the band gap and the permittivities, and pydefect 0.10.1 for the correction"}, "notes": ["Charges from +1 to −1 were calculated, in a supercell of 60 atoms whose images lie 11.8 Å apart. There, at one mean-value k-point, away from Γ, VASP relaxed seven defect structures with PBEsol, and then, with r²SCAN, the best at each charge that the defect held. A relaxation stops, often at its first step in the second functional, once it is predicted to gain under 4 meV more in the first or 8 meV in the second, and that gain is counted. One that runs out of steps may have up to 50 meV left. The size correction (after Kumagai and Oba) uses a static permittivity of 10.7 to 11.8 by axis.", "Where La has a partly filled d or f shell, its levels are less sure, since its structures and spins come from semilocal functionals, and a hybrid too can misplace such a shell.", "Only the nearest neighbours are listed, so longer bonds may be left out.", "The remaining notes are on the crystal's structure and ground state.", "The gap in r²SCAN is typically 20 to 30% too narrow, by our tests."], "caution": "Some of these results are doubtful; see the notes after them.", "structure": {"cell": {"a": 4.161, "c": 13.18}, "sites": [["Sr", "4e", 0, 0, 0.3534], ["Te", "2a", 0, 0, 0], ["F", "4d", 0, 0.5, 0.25]], "relaxed_in": "r²SCAN", "starting_structure": "a calculated one, made by putting other elements into a structure from the Materials Project or the Crystallography Open Database and relaxing it with the learned potential PET-OMat"}, "values": {"host_band_gap_eV": 3.12, "stable_charges": null, "transition_levels": [{"charges": "+1/0", "above_valence_band_eV": null, "below_conduction_band_eV": null}]}, "ground_state": {"method": "r²SCAN", "program": "our DFT code", "energy_above_hull_meV_per_atom": 16, "magnetic_order": "none"}, "notes_on_the_results": {"notes": ["VASP then ran HSE06 on three of the defect's structures and on the perfect cell, with the atoms held. Those are the states that were stable in r²SCAN or might become so, with any other spin that lay lowest in PBEsol but that neither of the two could hold, and the hybrid hasn't tested any other charge. The valence-band top is the perfect cell's highest level, moved by r²SCAN's step from its k-point to the true top, and the gap of 3.1 eV is HSE06's by our DFT code. These values leave out spin–orbit coupling, which narrows the ground state's gap by 0.04 eV.", "The study in r²SCAN has these doubts. At a charge of 0 the electron settles on La, whose empty 4f levels r²SCAN puts too low, so that charge's energy and levels aren't settled. The hybrid ran only on its structures, so a level beside a charge of 0 isn't settled here either.", "As the Fermi level rises through the gap, the defect's charge seems to go from +1 to 0. (+1/0) isn't settled, and came out 2.35 eV above the valence-band top and 0.77 eV below the conduction-band bottom. No negative state was found to be stable in the gap (though the crossing (0/−1) lies only 0.45 eV inside the conduction band).", "Counting from the valence-band top, the study from r²SCAN's energies, in the same gap, has (+1/0) at 2.30 eV. Not all of that study's levels are settled.", "At a charge of +1, it has 4 F at 2.45 Å and 4 Te at 3.39 Å, where Sr had 4 F at 2.49 Å and 4 Te at 3.52 Å. At a charge of 0, with one unpaired electron and 75% of the atoms' spin on one La, it has 4 F at 2.55 Å and 4 Te at 3.42 Å, where Sr had 4 F at 2.49 Å and 4 Te at 3.52 Å.", "HSE06 often makes so wide a gap too narrow, by a few tenths of an eV or, in the widest, by over 2 eV, so levels may lie further from one edge or both than is given, and one just inside the true gap may be missed."], "on_the_method": {"known_error": "Twenty donors' levels were 0.13 eV from measured ones on average, but the eight deeper than 0.1 eV were 0.3 off and the worst 1.2."}}, "run_times": {"this_property": ["Our DFT code, r²SCAN single point (5 atoms, 72 k-points): 5 s on 4 vCPUs (Intel Xeon).", "Our DFT code, HSE06 single point (5 atoms, 72 k-points): 7 s on 16 vCPUs (AMD EPYC).", "Our DFT code, r²SCAN single point with band energies (5 atoms, 147 k-points, bands at 4 k-points): 6 s on 4 vCPUs (Intel Xeon).", "Our DFT code, r²SCAN DFPT Γ-point phonons, permittivity and Born charges with their ground state (5 atoms, 72 k-points, 243-point k-mesh for the density and further k-points of its own for the field's response): 68 s on 4 vCPUs (Intel Xeon).", "pydefect, finite-size charge corrections, 9 runs: 2 to 3 s each on 4 vCPUs (AMD EPYC), summing to 21 s.", "Its runs, timed or not, include those on the perfect crystal, and the semilocal search for the defect's structures."]}}